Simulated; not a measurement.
{"formula": "KH3PO3F", "space_group": "P2_1/c", "property": "refractive index and optical absorption", "method": {"name": "r²SCAN by independent particles, moved to HSE06's gap, without excitons, local fields, phonons or spin–orbit coupling", "program": "dft", "known_error": "In our tests on 54 crystals with direct gaps over 1.2 eV, it missed the refractive index measured below the gap by 3% on average, while Abbe numbers were about a quarter too high, and absorption near the edge was often only half the measured."}, "notes": ["The onsets share the error of HSE06's gap. In our tests on 19 crystals other than halides to which it gave over 6 eV, HSE06 missed the measured gap, mostly an edge of absorption, by 0.65 eV on average, and was usually too narrow.", "Coordinates of k are in the reciprocal axes of the conventional cell.", "The remaining notes are on the crystal's structure and ground state.", "The gap in r²SCAN is typically 20 to 30% too narrow, by our tests."], "structure": {"cell": {"a": 6.489, "b": 10.817, "c": 7.768, "beta": 125.33}, "sites": [["K", "4e", 0.059, 0.1833, 0.4492], ["H", "4e", 0.2781, 0.0343, 0.8741], ["H", "4e", 0.2844, 0.5586, 0.7334], ["H", "4e", 0.418, 0.7197, 0.0548], ["P", "4e", 0.3968, 0.0425, 0.2062], ["O", "4e", 0.2241, 0.0713, 0.9623], ["O", "4e", 0.337, 0.5095, 0.2177], ["O", "4e", 0.3709, 0.1526, 0.3142], ["F", "4e", 0.255, 0.7303, 0.4569]], "relaxed_in": "r²SCAN", "starting_structure": "a measured one from the Crystallography Open Database"}, "values": {"refractive_index_at_long_wavelengths": 1.47, "electronic_permittivity": 2.17, "refractive_index_at_589_nm": 1.48, "refractive_index_at_589_nm_by_polarisation": {"along b": 1.47, "nearly perpendicular to the ab plane": 1.48, "at 5° from a": 1.49}, "birefringence_at_long_wavelengths": 0.022, "birefringence_at_589_nm": 0.023, "abbe_number": 80, "onset_of_direct_absorption_at_1_per_μm_eV": 8.58, "onset_above_band_gap_eV": 0.09, "onset_of_direct_absorption_at_10_per_μm_eV": 8.93, "direct_absorption_at_589_nm_per_μm": 0, "efficiency_of_an_ideal_solar_cell_0.5_μm_thick_by_direct_absorption_percent": 0.0}, "ground_state": {"method": "r²SCAN", "program": "dft", "energy_above_hull_meV_per_atom": 14, "magnetic_order": "none"}, "notes_on_the_results": {"notes": ["Every transition is moved up by 1.09 eV, which makes the least direct gap 8.50 eV, as in HSE06. That is also its band gap.", "The transition across r²SCAN's least direct gap, at a point near k = (0.12, 0, −0.11), is weak: its Kane energy 2|p|²/m is 0.04 eV, as a mean over polarisations. The first transition at that point whose mean Kane energy is 1 eV or more lies 0.53 eV higher.", "Some polarisation reaches 1 per μm at 8.53 eV, and at 8.69 eV all of them do, a spread of 0.16 eV. The first polarisation lies at 9° from a and the last along b, 90° apart.", "Up to 15 eV, the mean ε₂, smoothed, has peaks of 2.0 at 10.9 eV, 1.9 at 11.9 eV and 1.9 at 13.3 eV."]}, "run_times": {"this_property": ["HSE06 single point with band energies (36 atoms, 12 k-points, bands at 8 k-points): 28 s on 16 vCPUs (AMD EPYC).", "r²SCAN single point with independent-particle optics, 2 runs (36 atoms, 48 k-points): 19 s (1 k-point for the optics, 75 empty bands) and 3.6 min (113 empty bands) on 16 vCPUs (AMD EPYC).", "Together these used 71 vCPU-minutes."]}}